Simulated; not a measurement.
{"material": "amorphous Sb₁₅Ge₁₃Te₄₈Se₂₄", "nominal_atomic_percent": {"Ge": 13.0, "Sb": 15.0, "Se": 24.0, "Te": 48.0}, "how_its_cells_were_made": "A learned potential (a NEP) cooled 6 melts of about 100 atoms (starting temperature 1200 K) at 0.7 K/ps, under 0.3 GPa, and another, PET-MAD, annealed them. VASP, in r²SCAN+rVV10 without spin, then relaxed each glass's atoms and volume at 0 K. The melts were cooled under a load, which was chosen to bring six trial glasses near their measured densities. So fast a quench leaves more disorder than a real glass has, and the composition may really crystallise or unmix.", "cell": "Number 2 of 6. One cell's values scatter about the glass's.", "atoms_in_the_cell": {"Ge": 13, "Sb": 16, "Se": 24, "Te": 49}, "structure": {"method": "A learned potential's quench, last relaxed in r²SCAN+rVV10 by our DFT code.", "cubic_cell_side_angstrom": 14.958, "positions_angstrom": {"Ge": [[1.96, 6.38, 6.51], [4.3, 12.84, 8.84], [3.63, 10.5, 9.28], [8.39, 3.77, 10.69], [7.56, 4.1, 8.34], [6.19, 7.36, 13.92], [9.85, 11.1, 0.92], [8.27, 0.94, 13.5], [6.86, 10.64, 8.03], [6.16, 11.98, 12.14], [11.48, 13.27, 5.09], [7.93, 13.42, 1.63], [1.36, 9.83, 4.25]], "Sb": [[2.89, 5.99, 13.4], [13.33, 8.6, 1.87], [7.79, 0.23, 9.98], [8.2, 5.91, 5.23], [10.2, 11.25, 8.52], [2.41, 11.13, 13.12], [7.9, 1.25, 5.84], [0.86, 5.6, 9.94], [8.25, 7.69, 10.82], [13.18, 13.45, 0.08], [1.06, 14.76, 12.79], [9.42, 3.67, 1.47], [2.38, 2.59, 1.4], [13.61, 7.16, 12.93], [4.97, 6.65, 2.35], [13.72, 13.21, 8.28]], "Se": [[10.29, 13.45, 1.21], [12.42, 11.39, 6.86], [5.26, 6.1, 12.17], [4.2, 9.93, 11.53], [3.13, 5.97, 8.53], [7.2, 6.35, 7.61], [3.99, 4.18, 0.15], [8.7, 9.98, 6.68], [5.1, 13.85, 10.79], [6.0, 12.71, 7.2], [9.21, 3.42, 6.69], [2.15, 10.71, 2.25], [0.02, 5.93, 14.8], [0.84, 13.46, 0.07], [7.01, 5.87, 0.72], [13.96, 9.42, 4.25], [1.54, 12.63, 11.26], [2.17, 4.09, 11.76], [5.11, 9.05, 8.1], [7.48, 11.28, 0.64], [7.84, 8.86, 13.11], [11.04, 3.25, 3.48], [9.0, 5.53, 12.14], [7.81, 10.87, 10.18]], "Te": [[13.79, 3.27, 8.43], [5.78, 2.23, 8.06], [13.79, 12.96, 3.53], [11.0, 8.44, 10.48], [10.36, 2.44, 14.0], [14.81, 1.33, 10.16], [4.11, 0.62, 5.37], [6.75, 8.33, 3.97], [4.52, 8.8, 0.27], [10.17, 1.95, 10.25], [3.09, 13.91, 3.46], [3.15, 8.01, 4.86], [2.49, 14.47, 7.77], [12.97, 5.58, 5.85], [14.63, 7.38, 7.26], [4.92, 11.77, 3.38], [14.25, 1.89, 6.03], [13.23, 1.68, 1.07], [0.34, 2.56, 14.35], [11.57, 6.07, 9.24], [1.59, 11.61, 6.18], [8.86, 7.73, 2.04], [10.84, 5.92, 0.4], [12.96, 4.81, 11.6], [10.86, 9.92, 13.79], [9.35, 13.86, 7.76], [3.69, 0.45, 13.7], [10.04, 0.81, 3.83], [12.44, 12.4, 10.73], [12.41, 5.95, 2.79], [4.38, 12.84, 14.43], [8.67, 13.62, 12.32], [2.56, 1.67, 9.54], [12.47, 14.59, 12.42], [10.86, 7.29, 6.46], [5.48, 4.72, 4.82], [1.86, 3.97, 5.53], [14.69, 0.58, 3.21], [13.47, 10.71, 14.27], [7.25, 13.15, 4.12], [12.06, 0.28, 6.97], [1.16, 10.06, 8.47], [1.05, 8.1, 0.94], [6.8, 0.58, 0.66], [0.96, 8.06, 11.47], [10.47, 9.9, 3.13], [6.56, 2.33, 11.99], [6.11, 2.31, 3.69], [0.77, 4.35, 3.02]]}}, "density": {"method": "The volume that VASP's r²SCAN+rVV10 gave after the learned potential's quench.", "known_error": "It was about 4% under the measured density in 32 chalcogenide glasses and films.", "g_per_cm3": 5.48}, "thermal_conductivity": {"method": "Calculated by the harmonic theory of Allen and Feldman, in r²SCAN+rVV10 without spin, by our plane-wave PAW DFT code. That relaxed the cell's atoms again at its volume, to 0.003 eV/Å, and found its force constants by perturbation theory, at 300 eV and Γ. They were interpolated to 4×4×4 wavevectors, with the long-ranged forces of the Born charges. A mode's diffusivity sums its couplings to the others by the heat flux, and we gave that sum's delta function a Gaussian's standard deviation of 0.29 meV, which is four spacings of the lower half of the modes. The modes have Bose–Einstein statistics, and the structure is frozen at every temperature. Anharmonicity, the long free paths of sound waves, any electrons' heat and a film's interfaces are left out.", "known_error": "It usually reads low, and it failed its check on changes. For about 35 chalcogenide glasses and films at room temperature, it gave a median of about 0.75 of the measured value, and 0.6 to 1.15 for eight in ten. Most bulk selenides read about 0.7, as did Ge₂Sb₂Te₅, the best-measured film, while one laboratory's films and two Te-rich glasses mostly read high. It followed the changes among bulk Ge–Ga–Se glasses, but among like tellurides it did worse than assuming none. Other temperatures are unchecked, and many such glasses soften or crystallise below 600 K.", "at_300_k_w_per_m_k": 0.153, "along_x_y_and_z_at_300_k_w_per_m_k": [0.146, 0.143, 0.169], "by_temperature_w_per_m_k": {"100 K": 0.143, "150 K": 0.149, "200 K": 0.151, "250 K": 0.152, "300 K": 0.153, "400 K": 0.153, "500 K": 0.154, "600 K": 0.154}}, "dielectric_response": {"method": "Perturbation theory in r²SCAN+rVV10 by our DFT code, on one shifted k-point, with the ions' part from the harmonic modes at Γ. One soft mode can dominate that part in a cell.", "known_error": "These weren't checked against measurements, and defect levels in a quenched cell's gap can inflate them. In 99 chalcogenide cells the electronic constant was a median 6% above that of a method in VASP, and the static one 9%. In this cell, the program warned that the k-points may be too few for this response.", "electronic_dielectric_constant": 14.8, "static_dielectric_constant": 34.1, "mean_born_charges_e": {"Ge": 2.42, "Sb": 3.76, "Se": -2.1, "Te": -0.84}}, "run_times": ["r²SCAN+rVV10 relaxation, perturbation theory with a field and Allen–Feldman sums in our DFT code (102 atoms): 3,110 s on 16 vCPUs (AMD EPYC)."]}